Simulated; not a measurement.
{"formula": "MnSbS2Cl", "space_group": "Pnma", "property": "band gap and magnetic moments under pressure", "method": {"name": "r²SCAN+rVV10, from cells of slightly less and more volume with the shape and atoms relaxed, at 0 K", "program": "dft", "known_error": "In our tests of r²SCAN on nine mostly stiff crystals without moments, the gap's dE/d ln V was on average 1.0 eV from the measured one and its dE/dP 7 meV per GPa, though a soft crystal's error per GPa can be many times that, and those tests say nothing of a magnet's slopes."}, "notes": ["The slopes leave out spin–orbit coupling, which can change them.", "The remaining notes are on the crystal's structure and ground state.", "Without a U, the gap in r²SCAN+rVV10 of a compound with moments on an open d shell can be several times too narrow.", "r²SCAN+rVV10 can choose the wrong magnetic order, or give one to a crystal that really has none."], "caution": "Some of these results are doubtful; see the notes after them.", "structure": {"cell": {"a": 9.403, "b": 3.805, "c": 12.167}, "sites": [["Mn", "4c", 0.0004, 0.25, 0.2352], ["Sb", "4c", 0.3089, 0.25, 0.9638], ["S", "4c", 0.0522, 0.25, 0.6152], ["S", "4c", 0.2442, 0.25, 0.3227], ["Cl", "4c", 0.439, 0.25, 0.6124]], "relaxed_in": "r²SCAN+rVV10", "starting_structure": "a calculated one from the Materials Project"}, "values": {"gap_slope_with_pressure_meV_per_GPa": 1.6, "gap_slope_with_log_volume_eV": -0.07, "least_direct_gap_slope_with_log_volume_eV": 0.88, "log_moment_slope_with_log_volume": 0.11, "hydrostatic_bulk_modulus_GPa": 41.6}, "ground_state": {"method": "r²SCAN+rVV10", "program": "dft", "energy_above_hull_meV_per_atom": 0, "band_gap_eV": 1.82, "band_gap_with_spin_orbit_eV": 1.72, "magnetic_order": "antiferromagnetic"}, "notes_on_the_results": {"notes": ["With 2% less and more volume (steps of 0.02 in ln V), and the shape and atoms relaxed, in the same magnetic order, the pressure changes by +0.89 and −0.77 GPa, which is a bulk modulus of 41.6 GPa. Each 1% of volume changes a by 0.37%, b by 0.14% and c by 0.49%.", "The r²SCAN+rVV10 gap changes by −1 meV when squeezed and by −4 meV when stretched, so dE/d ln V is −0.07 eV and dE/dP is 1.6 meV per GPa. The two sides differ, so that slope is rough.", "The least direct gap changes by −21 meV when squeezed and by +14 meV when stretched, so its dE/d ln V is 0.88 eV and its dE/dP is −21.1 meV per GPa.", "The integral of the spin density's size, which is 0.95 μB per atom, changes by −0.23% when squeezed and by +0.21% when stretched, so d ln m/d ln V is 0.11.", "A slope of under 1 eV in the volume is within the method's error, so even its sign is unsure."]}, "run_times": {"this_property": ["r²SCAN+rVV10 relaxation in a fixed cell, 7 runs (40 atoms, 54 k-points, spin-polarised): from 69 s (3 steps) to 2.4 min (5 steps) on 16 vCPUs (AMD EPYC), summing to 13 min.", "r²SCAN+rVV10 single point with band energies, 3 runs (40 atoms, 54 k-points, bands at 22 k-points, spin-polarised): 43 to 55 s each on 16 vCPUs (AMD EPYC), summing to 2.4 min.", "Together these used 4.0 vCPU-hours."]}}